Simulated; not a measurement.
{"formula": "La2Rh3CuGa4", "space_group": "P-4m2", "property": "plasma frequency and Fermi velocity", "method": {"name": "r²SCAN", "program": "The DFT code and BoltzTraP2 26.3.1", "known_error": "In our tests on 28 metals, its plasma frequencies missed the measured ones by 13% in the median and were mostly too high, most of all in the magnets Fe and FeSn, at 1.7 and 2.6 times the measured."}, "notes": ["BoltzTraP2 interpolated the bands from 126 irreducible k-points. The sums over the Fermi surface are at 300 K, without spin–orbit coupling. The plasma frequency is Drude's, unscreened. All electrons are taken to have one mean free path λ, which isn't calculated. Correlations that make electrons heavier are left out."], "structure": {"cell": {"a": 4.305, "c": 10.126}, "sites": [["La", "2g", 0, 0.5, 0.2455], ["Rh", "1a", 0, 0, 0], ["Rh", "2g", 0, 0.5, 0.6294], ["Cu", "1b", 0.5, 0.5, 0], ["Ga", "1c", 0.5, 0.5, 0.5], ["Ga", "1d", 0, 0, 0.5], ["Ga", "2g", 0, 0.5, 0.8778]], "relaxed_in": "r²SCAN", "starting_structure": "a calculated one from the Alexandria database"}, "values": {"plasma_frequency_eV": 4.21, "rms_fermi_velocity_1e5_m_per_s": 4.38, "resistivity_times_mean_free_path_1e-16_ohm_m2": 12.7, "lowest_plasma_frequency_eV": 2.89, "highest_plasma_frequency_eV": 4.74, "resistivity_times_mean_free_path_along_best_axis_1e-16_ohm_m2": 9.82, "resistivity_times_mean_free_path_along_worst_axis_1e-16_ohm_m2": 31.5}, "ground_state": {"method": "r²SCAN", "program": "dft", "energy_above_hull_meV_per_atom": 53, "magnetic_order": "none"}, "notes_on_the_results": {"notes": ["The plasma frequency is 4.74 eV in the ab plane and 2.89 along c, with a root mean square of 4.21. On their own k-mesh, these sums have 0.66 states per eV and atom at the Fermi level.", "The resistivity times λ is 9.82 × 10⁻¹⁶ Ω m² in the ab plane and 31.5 along c, with a harmonic mean of 12.7."]}, "run_times": {"this_property": ["r²SCAN single point with band energies (10 atoms, 256 k-points, bands at 50 k-points): 32 s on 4 vCPUs (AMD EPYC).", "r²SCAN single point with band energies, 2 runs (10 atoms, 256 k-points): 14 s (bands at 126 k-points) and 33 s (bands at 320 k-points) on 16 vCPUs (AMD EPYC).", "BoltzTraP2, band interpolation and Boltzmann transport, 2 runs (10 atoms, 9 bands): 3 s (126 irreducible k-points) and 4 s (50 irreducible k-points) on 4 vCPUs (AMD EPYC).", "Together these used 15 vCPU-minutes."]}}